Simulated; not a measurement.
{"formula": "Ba2MnSnSe5", "space_group": "Cmc2_1", "property": "Mössbauer parameters", "of": {"nucleus": "119Sn"}, "method": {"name": "r²SCAN+rVV10", "program": "dft", "known_error": "In our tests its isomer shifts missed 27 measured ones by 0.12 mm/s on average, and its splittings were typically a quarter off, and too large for tin(II)."}, "notes": ["The parameters are for atoms at rest. Velocities are for the γ ray of 23.87 keV. The splitting has the sign of eQVzz, for the excited level's tabulated quadrupole moment Q of −132 mb (Stone, IAEA, INDC(NDS)-0833, 2021).", "The hyperfine field rests on the calculated magnetic order, leaves out its orbital and dipolar parts, and isn't given as a value. At Sb in Pd₂MnSb it was 15% too large (Phys. Rev. C 13, OSTI 7362589).", "The isomer shift is against CaSnO₃ or SnO₂, from the density at the nucleus by a straight line that is fitted to the measured shifts of 27 sites. How well it ranks similar crystals hasn't been tested.", "Spin–orbit coupling is left out, which can move the gradients at and beside Sn. In our tests it moved some heavy elements' by next to nothing, and Bi's in Bi₂Se₃ by over half.", "The gradients are those of the magnetic state, whose order, uneven filling of the orbitals or slight distortion can give a site a gradient or an asymmetry that the structure's symmetry forbids.", "Where the asymmetry is near 1, the signs and Vzz's axis say little.", "The remaining notes are on the crystal's structure and ground state.", "r²SCAN+rVV10 can give a metal moments that are too large, or that the real one lacks, and can choose the wrong order."], "caution": "The crystal's structure or ground state is in some doubt; see the notes after the results.", "structure": {"cell": {"a": 4.123, "b": 18.955, "c": 13.2}, "sites": [["Ba", "4a", 0, 0.1266, 0], ["Ba", "4a", 0, 0.1475, 0.412], ["Mn", "4a", 0, 0.1993, 0.7057], ["Sn", "4a", 0, 0.5011, 0.246], ["Se", "4a", 0, 0.0579, 0.6589], ["Se", "4a", 0, 0.2894, 0.0746], ["Se", "4a", 0, 0.3075, 0.3353], ["Se", "4a", 0, 0.3686, 0.7018], ["Se", "4a", 0, 0.4935, 0.9354]], "relaxed_in": "r²SCAN+rVV10", "starting_structure": "a calculated one from the Alexandria database"}, "values": {"sites": {"Sn": {"isomer_shift_mm_per_s": 1.71, "quadrupole_splitting_mm_per_s": 0.59, "Vzz_1e21_V_per_m2": -6.31, "asymmetry": 0.92, "Vzz_axis": "at 13° to its shortest bond (to Se)", "contact_hyperfine_field_T": null}}}, "ground_state": {"method": "r²SCAN+rVV10", "program": "dft", "energy_above_hull_meV_per_atom": 67, "magnetic_order": "antiferromagnetic", "kind_of_order_is_decided_in_this_method": false}, "notes_on_the_results": {"notes": ["At Sn the calculation gives a contact hyperfine field of size 5.0 T.", "By Löwdin's projections, Sn's valence shell holds 1.28 s and 2.06 p electrons, of which the p orbital along the axis of Vzz holds 0.70 electrons, and the two across it 0.68 each on average. These counts move charge from anions to cations, so they compare only between sites with like neighbours, and to about 0.03 electron. In our tests an imbalance of under 0.2 electron followed the gradient poorly. In a few test crystals an s electron was worth about +3.6 mm/s of shift, and a p electron −0.4.", "The remaining notes are on the crystal's structure and ground state.", "The magnetic order is undecided, since the lowest states are too close to rank with confidence.", "The ground state's bands, in r²SCAN+rVV10, touch or overlap only slightly, and that functional can close a real gap."]}, "run_times": {"this_property": ["r²SCAN+rVV10 single point with electric field gradients, 2 runs (36 atoms, spin-polarised): 9.7 min (80 k-points) and 15 min (135 k-points) on 16 vCPUs (AMD EPYC).", "r²SCAN+rVV10 single point (36 atoms, 96 k-points, spin-polarised): 16 min on 16 vCPUs (AMD EPYC).", "Together these used 11 vCPU-hours."]}}